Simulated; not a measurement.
{"formula": "Y3MgCu3", "space_group": "Cmcm", "property": "relaxed structure and formation energy", "method": {"name": "r²SCAN", "program": "dft", "known_error": "On alloys and other crystals with few anions or none in our tests, it missed measured formation enthalpies by 0.05 eV per atom and volumes by 1.5% on average. Its competing phases and elements may have used any of our builds. Put on one zero, their energies agreed within 0.13 meV per atom in nine of ten, but about one magnetic run in fifty ended in another state."}, "notes": ["A learned potential took the relaxation's first steps, and DFT finished it. No distortion of lower symmetry was looked for, except any that an order of spins or orbitals brings, so the crystal may be unstable against one.", "The hull is built from a list of measured and predicted phases of these elements, in the same method. Most of those were relaxed by a learned potential and then loosely by DFT, which in a few left the potential's cell as it was.", "In our tests the cohesive energies of 22 transition metals missed by 0.4 eV per atom on average, and a compound carries its elements' errors in proportion.", "The states at the Fermi level are averaged over about 0.1 eV.", "A label such as Y1 counts that element's sites, in the structure's order.", "The formation energy is relative to hcp Y (ferromagnetic in r²SCAN, unlike the real metal; the moments lower that metal by about 40 meV per Y atom), hcp Mg and fcc Cu.", "Our list of phases has no other structure of this formula, so none was compared."], "values": {"formation_energy_eV_per_atom": -0.19, "energy_above_hull_meV_per_atom": 45, "cohesive_energy_eV_per_atom": 3.87, "band_gap_eV": 0.0, "states_at_fermi_level_per_eV_per_atom": 0.79, "unenhanced_sommerfeld_coefficient_mJ_per_K2_per_mol_of_atoms": 1.86, "density_g_per_cm3": 5.31, "volume_Å3_per_atom": 21.53, "magnetic_order": "none", "dimensions_of_bonding": 3, "is_polar": false, "nearest_neighbours_Å": {"Cu–Cu": 2.46, "Mg–Cu": 2.78, "Y–Cu": 2.9}, "neighbours": {"Y1": "7 Cu (1 at 2.90, 2 at 3.02 and 4 at 3.09 Å), 6 Y (2 at 3.47 and 4 at 3.68 Å) and 2 Mg at 3.48 Å", "Y2": "6 Cu at 2.95 to 3.05 Å, 3 Mg (2 at 3.25 and 1 at 3.39 Å) and 3 Y (1 at 3.47 and 2 at 3.68 Å)", "Mg": "4 Cu at 2.78 Å and 8 Y (4 at 3.25, 2 at 3.39 and 2 at 3.48 Å)", "Cu1": "2 Cu at 2.46 Å (115° apart) and 7 Y (1 at 2.90, 2 at 3.02 and 4 at 3.05 Å)", "Cu2": "1 Cu at 2.46 Å, 2 Mg at 2.78 Å and 6 Y at 2.95 to 3.09 Å"}, "lowest_mixture_of_other_formulas": [{"formula": "Y2MgCu2", "space_group": "P4/mbm", "share_of_atoms": 0.714, "formation_energy_eV_per_atom": -0.232, "structure_is_from": "the Materials Project"}, {"formula": "YCu", "space_group": "Pnma", "share_of_atoms": 0.286, "formation_energy_eV_per_atom": -0.242, "structure_is_from": "the Materials Project"}], "energy_above_that_mixture_meV_per_atom": 45}, "structure": {"cell": {"a": 4.333, "b": 10.004, "c": 13.904}, "sites": [["Y", "4c", 0, 0.0238, 0.25], ["Y", "8f", 0, 0.306, 0.1049], ["Mg", "4a", 0, 0, 0], ["Cu", "4c", 0, 0.7336, 0.25], ["Cu", "8f", 0, 0.3988, 0.6013]], "relaxed_in": "r²SCAN", "before_relaxation": {"source": "a calculated one from the Alexandria database", "space_group": "Cmcm", "cell": {"a": 4.356, "b": 10.134, "c": 13.808}, "sites": [["Y", "4c", 0, 0.0245, 0.25], ["Y", "8f", 0, 0.3054, 0.105], ["Mg", "4a", 0, 0, 0], ["Cu", "4c", 0, 0.7368, 0.25], ["Cu", "8f", 0, 0.4006, 0.6008]]}}, "notes_on_the_results": {"notes": ["No lower state came from starting with parallel or opposed spins."]}, "run_times": {"relaxation_and_ground_state": ["The learned potential PET-MAD, first guess at the structure, which DFT may not use (14 atoms): 19 s on 4 vCPUs (AMD EPYC).", "r²SCAN single point, 2 runs (14 atoms): 15 s (120 k-points, light settings) and 32 s (40 k-points, spin-polarised) on 4 vCPUs (AMD EPYC).", "r²SCAN single point, 14 runs: from 12 s (14 atoms, 324 k-points) to 29 s (28 atoms, 60 k-points, spin-polarised, light settings) on 16 vCPUs (AMD EPYC), summing to 4.4 min.", "r²SCAN relaxation (14 atoms, 180 k-points, 7 steps): 19 s on 16 vCPUs (AMD EPYC).", "r²SCAN single point with band energies (14 atoms, 160 k-points, bands at 147 k-points): 19 s on 16 vCPUs (AMD EPYC).", "Together these used 85 vCPU-minutes."]}}